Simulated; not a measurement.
{"formula": "Y4CuIn3", "space_group": "P4/mmm", "property": "orbital make-up of the electronic states", "method": {"name": "r²SCAN, with Löwdin's projections of the states", "program": "our DFT code", "known_error": "In our tests on 61 crystals, our DFT code and VASP agreed within 0.05 eV on a centre and 1 point on a share nine times in ten, but another choice of orbitals often changes a share by 10 to 60% of itself, and typically moves a centre by 0.1 eV, or by 0.3 for an early metal's d and 0.7 for a metal's p."}, "notes": ["Our DFT code projects the states on free atoms' orbitals, made orthogonal by Löwdin's method, and our own script averages over energy, so counts and shares are approximate.", "A shell's centre is the mean energy of the middle 80% of its filled states, over all its element's atoms, and its marks are the means around their 10% and 90% points. Its count includes its share of the bonds, so a formally empty shell has one too.", "Energies are from the Fermi level, and states are counted down to −12 eV, or −17 for Y 4d, In 5s and In 5p. A shell may have gaps between its marks, so its centre is a mean and needn't be a level. Weight in a distant band can pull a mark far out, and the centre too.", "Densities of states are of both spins, and are converged to about 5%, except beside narrow peaks and in dips. Those at the Fermi level are averaged over about 0.1 eV, so beside a steep edge they take in its tail.", "The rest of the states lies in shells that aren't named, such as most elements' outer s, or in no orbital, as between the atoms. Most metals' empty p shells aren't projected on, so their neighbours' counts and shares take in part of that weight.", "The d shell of Y is wide enough to take in part of the neighbours' states, so its weight in the filled states and at the Fermi level can be too high.", "These states are calculated without spin–orbit coupling, which would split In 5p."], "caution": "The crystal's structure or ground state is in some doubt; see the notes after the results.", "structure": {"cell": {"a": 3.531, "c": 16.09}, "sites": [["Y", "2g", 0, 0, 0.1044], ["Y", "2g", 0, 0, 0.3675], ["Cu", "1c", 0.5, 0.5, 0], ["In", "1d", 0.5, 0.5, 0.5], ["In", "2h", 0.5, 0.5, 0.2355]], "relaxed_in": "r²SCAN", "starting_structure": "a calculated one from the Alexandria database"}, "values": {"filled_shells": {"Y 4d": {"electrons_per_atom": 2.1, "centre_eV": -1.97, "lower_mark_eV": -5.1, "upper_mark_eV": -0.3}, "Cu 3d": {"electrons_per_atom": 9.7, "centre_eV": -3.14, "lower_mark_eV": -3.4, "upper_mark_eV": -2.6}, "In 5s": {"electrons_per_atom": 1.2, "centre_eV": -5.83, "lower_mark_eV": -7.4, "upper_mark_eV": -3.1}, "In 5p": {"electrons_per_atom": 2.3, "centre_eV": -2.16, "lower_mark_eV": -5.3, "upper_mark_eV": -0.6}}, "states_at_the_fermi_level_per_eV_per_atom": 0.6, "mean_states_per_eV_per_atom_in_ranges_from_the_fermi_level": {"−1.5 to 0 eV": 0.61, "−0.3 to 0 eV": 0.47, "0 to 0.3 eV": 0.69, "0 to 1.5 eV": 0.78}, "shares_at_the_fermi_level_percent": {"Y 4d": 71, "In 5p": 16, "Cu 3d": 3, "In 5s": 2, "the rest": 7}, "states_at_the_fermi_level_per_eV_per_atom_of_its_element": {"Y 4d": 0.86, "Cu 3d": 0.15, "In 5s": 0.037, "In 5p": 0.26}}, "ground_state": {"method": "r²SCAN", "program": "our DFT code", "energy_above_hull_meV_per_atom": 39, "magnetic_order": "antiferromagnetic", "kind_of_order_is_decided_in_this_method": false}, "notes_on_the_results": {"notes": ["Within 1.5 eV of the Fermi level the density of states, per eV and atom and averaged over about 0.1 eV, is highest (1.13) at the upper end of that range. Within 1.5 eV of the Fermi level it is lowest (0.42) at −0.30 eV.", "The remaining notes are on the crystal's structure and ground state.", "The magnetic order is undecided, since the lowest states are too close to rank with confidence. Only some starts reach its moments, and DFT often gives such a metal moments that the real one lacks, so this one's may not be real."]}, "run_times": {"this_property": ["Our DFT code, r²SCAN single point with density of states (16 atoms, 300 k-points, 1,083-point k-mesh for the density of states, spin-polarised): 79 s on 16 vCPUs (AMD EPYC)."]}}